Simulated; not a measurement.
{"fragment": "HCOO", "formula": "CHO2", "covered_by": "CH2CHCH2*, 2 in the cell, or 1.8 a nm²", "face": "Ir(211)", "about": "Part of a network of reactions for the thermal atomic layer deposition of Ir on itself. The slab was cut from the crystal at rev-vdW-DF2's lattice (a = 3.859 Å), and is 8.5 Å thick, with its lowest 50% of atoms held. It has (111) terraces three atoms wide, between (100) steps. In rev-vdW-DF2's tests of this slab with Cl, CO and an adatom, a finer k-mesh than the energies' moved an energy of adsorption by up to 0.008 eV (0.4%), a wider cell (where the site was the same) by 0.009 eV (0.5%), and more held layers by 0.02 eV (1.2%), where the percentages are of those energies' mean size.", "method": "Plane-wave PAW DFT in our DFT code. rev-vdW-DF2 made the structures and vibrations, from starts that learned potentials proposed, and r²SCAN+rVV10, optB88-vdW and RPBE are single points on those structures. optB88-vdW is close kin to rev-vdW-DF2, so their agreement shows little. RPBE has no dispersion, so it binds large fragments too weakly, to the slab and to each other. A star marks what is adsorbed. Energies are electronic, with no zero-point energy unless they say so. PET-MAD ran with D3 dispersion. The slab is Ir72, with its lowest 36 atoms held, in a cell of 1.09 nm² by 25 Å, with a dipole correction. Its k-mesh is 2×2 shifted for structures and 3×3 shifted for energies, which are extrapolated from a Gaussian smearing of 0.2 eV. Each energy had a search for lower electronic states. rev-vdW-DF2's also tested for a magnet, and the other methods have spin only where it found one. In a bond or a structure the slab's atoms are marked (s) and the layer's (l), and z is from the slab's highest atom under the layer alone. Atoms count as bonded within 1.22 times the sum of their covalent radii plus 0.1 Å, and hollows of different stacking aren't told apart. Wavenumbers are with the slab held still, so by the reduced mass the stretch of a bond to one of its atoms is too low, by up to about half where that atom is much the lighter. The layer is held still too, so the stretch of a heavy atom's bond to one of its light atoms can be several times too low. The layer's copies are spectators, and whatever the equation names is added to them. Every structure has that same count, which stay whole on the slab but are arranged anew, and its energy is taken against the layer alone, as its own search arranged it, which needn't be the lowest way. What is added can squeeze the spectators into the rest of a small cell, which can cost more than on a wide face at this coverage. Only a metal atom that is added, bare or in a complex, may bond to spectators, and not if one of its ligands is their like. Any other bond to one counts as another species, and so as another step. Whether such a layer would form, or last at a process's temperature, isn't tested here.", "the_layer_alone_in_rev-vdW-DF2": {"copies_by_their_bonds": {"C to 1 Ir (×2); C to 2 Ir": 2}}, "known_errors": ["Against 9 binding energies of H, O and small molecules on Ru, Rh and Ir, derived from measurements, the mean absolute error was 0.33 eV (29% of the mean size) in rev-vdW-DF2, 0.49 (43%) in r²SCAN+rVV10, 0.33 (29%) in optB88-vdW and 0.29 (25%) in RPBE. In rev-vdW-DF2, all of them were too strong. RPBE's error is mostly that of NH₃ and two alkanes, which it binds too weakly or not at all. In rev-vdW-DF2, 7 differences between them of over 0.2 eV (0.61 on average) were 25% off, and 100% had the right sign. So rev-vdW-DF2 missed our pass mark (0.2 eV and 25%, with differences under 50% off and 85% right in sign). Trends between faces are barely tested. No measured case had a halogen, a precursor or a large ligand, or was on Mo or a compound.", "That check is of clean faces. Among spectators only two values were checked, water's binding among O on Ru and CO's barrier to burning among O on Rh (with 0.44 of a layer, against the measured 0.5), and the mean absolute error was 0.18 eV (20% of the mean size) in rev-vdW-DF2, 0.33 (37%) in r²SCAN+rVV10, 0.18 (21%) in optB88-vdW and 0.27 (30%) in RPBE. These are too few for a pass.", "A lower arrangement may exist. A fragment that is no step's reactant has seldom had such a start.", "Of 161 random states and tops on covered faces, a search twice as long from another seed found one lower by over 0.1 eV for 29 (18%), by 1.12 eV at most, and only a higher one for 25. It found one for 1 of the 2 that had none.", "In 14 random cases with no spin in the narrower cells, VASP's r²SCAN+rVV10 gave the saddles' heights over their two ends within 0.008 eV of this program's on average (1.0% of their mean size), and 0.04 eV at worst."], "search": "The learned potential PET-MAD relaxed 68 starts, and then 32 changes to the lowest. Some were set aside, as it broke up (3 starts); it bonded to a spectator (2 starts). Another learned potential relaxed the lowest again. DFT relaxed 5 of the proposed structures.", "reaction": "2 H2O(g) + CH4(g) → HCOO* + 3.5 H2(g)", "its_energy_eV": {"covered": {"rev-vdW-DF2": 0.48, "r²SCAN+rVV10": 0.54, "optB88-vdW": 0.35, "RPBE": 1.4, "range": "1.05 eV, 152% of their mean size (0.19 eV without RPBE)", "signs": "agree"}, "clean": {"rev-vdW-DF2": 0.42, "r²SCAN+rVV10": 0.46, "optB88-vdW": 0.32, "RPBE": 1.18}}, "rise_from_the_clean_face_eV": {"rev-vdW-DF2": 0.06, "r²SCAN+rVV10": 0.08, "optB88-vdW": 0.04, "RPBE": 0.22, "range": "0.18 eV, of values near zero (0.04 eV without RPBE)", "signs": "agree"}, "in_rev-vdW-DF2": {"bonded": "O to 1 Ir (×2)", "bonded_on_the_clean_face": "O to 1 Ir (×2)", "bonds_to_the_slab_Å": {"O1–Ir(s)": [2.08], "O4–Ir(s)": [2.08]}, "own_bonds_Å": {"O1–C2": 1.27, "C2–H3": 1.1, "C2–O4": 1.27}, "bader_charge_e": -0.55, "bader_charges_e": {"O1": -1.09, "C2": 1.56, "H3": 0.07, "O4": -1.1}, "work_function_eV": {"the_layer_alone": 4.35, "with_it": 4.25}, "wavenumbers_cm-1": "53 123 181 332 334 379 756 935 1292 1326 1500 2970", "to_the_nearest_spectators_Å": ["O4–H(l) 2.14", "O1–H(l) 2.21"], "structure_Å": "O1 0.00 0.00 2.04; C2 0.93 -0.65 2.60; H3 1.01 -0.56 3.70; O4 1.79 -1.38 2.03; Ir(s) -0.29 -0.01 -0.02; Ir(s) 1.81 -1.74 -0.02; H(l) 3.05 -3.03 2.57; H(l) -1.39 1.67 2.47"}, "run_times": ["a search for a fragment's layers with the learned potential PET-MAD (136 atoms): 4,141 s on 16 vCPUs (AMD EPYC).", "anneals by molecular dynamics, and relaxations with a learned potential, and not DFT (88 atoms): 62 s on one shared H100.", "relaxations with a learned potential, and not DFT, 2 runs (88 to 92 atoms): 2 s each on one shared H100.", "rev-vdW-DF2 relaxation of a slab in our DFT code, 9 runs (88 to 92 atoms): 135 to 619 s each on 16 vCPUs (AMD EPYC, Intel Xeon).", "rev-vdW-DF2 single point on a slab in our DFT code, with a search for lower electronic states, 4 runs (88 to 92 atoms): 65 to 674 s each on 16 vCPUs (AMD EPYC, Intel Xeon).", "a search for a fragment's poses with the learned potential PET-MAD (76 atoms): 545 s on 16 vCPUs (Intel Xeon).", "a search for a fragment's poses among spectators with the learned potential PET-MAD (92 atoms): 411 s on 16 vCPUs (AMD EPYC).", "r²SCAN+rVV10 single point on a slab in our DFT code, with a search for lower electronic states, 2 runs (88 to 92 atoms): 158 to 243 s each on 16 vCPUs (AMD EPYC).", "optB88-vdW single point on a slab in our DFT code, with a search for lower electronic states, 2 runs (88 to 92 atoms): 57 to 123 s each on 16 vCPUs (AMD EPYC, Intel Xeon).", "RPBE single point on a slab in our DFT code, with a search for lower electronic states, 2 runs (88 to 92 atoms): 40 to 51 s each on 16 vCPUs (AMD EPYC).", "rev-vdW-DF2 force constants of an adsorbate by finite differences in our DFT code (92 atoms): 434 s on 16 vCPUs (AMD EPYC)."]}